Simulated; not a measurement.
{"formula": "Cd2Si2AsP3", "space_group": "C2", "property": "dielectric response", "method": {"name": "r²SCAN perturbation theory, at 0 K", "program": "dft", "known_error": "In our tests against measurements, in r²SCAN, electronic permittivities of main-group and closed-shell compounds were typically 4% too high (65 crystals), and static ones under 20 were 4% off (85, mostly measured at room temperature)."}, "notes": ["The indices and the reflectance, at normal incidence, hold well below the gap and above the vibrations, and the polarisability is by Clausius and Mossotti's relation. A single permittivity is a mean over directions, and the single index and the reflectance follow from the mean electronic permittivity. The principal indices are listed lowest first, and the birefringence is their spread.", "Tensors have x along a and y in the plane of a and b, and a Born tensor is that of the atom at its site's listed position, with a row for each direction of the field. An element's sites are numbered in the structure's order.", "The listed frequencies are harmonic, at Γ and transverse, with each degenerate set given once. Stability away from Γ wasn't calculated.", "The static permittivity is for a cell that keeps its shape, so it leaves out any part from a piezoelectric strain.", "The remaining notes are on the crystal's structure and ground state.", "The gap in r²SCAN is typically 20 to 30% too narrow, by our tests."], "caution": "Some of these results are doubtful; see the notes after them.", "structure": {"cell": {"a": 12.007, "b": 5.73, "c": 5.77, "beta": 118.15}, "sites": [["Cd", "4c", 0.1289, 0, 0.8713], ["Si", "4c", 0.1271, 0.4871, 0.3822], ["As", "2a", 0, 0.7016, 0], ["P", "2b", 0, 0.2861, 0.5], ["P", "4c", 0.2497, 0.2394, 0.2969]], "relaxed_in": "r²SCAN", "starting_structure": "a calculated one from the Open Quantum Materials Database"}, "values": {"static_permittivity": 12.5, "electronic_permittivity": 10.0, "ionic_permittivity": 2.53, "refractive_index": 3.16, "principal_refractive_indices": [3.135, 3.175, 3.184], "birefringence": 0.049, "reflectance_below_the_gap": 0.27, "electronic_polarisability_Å3_per_formula_unit": 31.3, "static_permittivity_tensor": [[12.3, 0, -0.2], [0, 12.7, 0], [-0.2, 0, 12.6]], "electronic_permittivity_tensor": [[9.85, 0, -0.08], [0, 10.1, 0], [-0.08, 0, 10.1]], "born_charges_e": [{"site": "Cd", "mean": 2.05, "tensor": [[1.83, 0.05, -0.22], [0.04, 2.23, 0.03], [-0.22, -0.01, 2.1]]}, {"site": "Si", "mean": 2.27, "tensor": [[2.34, 0.04, 0.1], [-0.04, 2.19, 0.18], [0.06, -0.08, 2.26]]}, {"site": "As", "mean": -1.89, "tensor": [[-1.65, 0, 0.05], [0, -1.9, 0], [-0.09, 0, -2.12]]}, {"site": "P1", "mean": -2.26, "tensor": [[-2.51, 0, 0.15], [0, -2.2, 0], [0.26, 0, -2.05]]}, {"site": "P2", "mean": -2.25, "tensor": [[-2.1, 0.21, 0.02], [0.34, -2.37, 0.19], [0.07, 0.12, -2.27]]}], "infrared_active_frequencies_cm-1": [64, 65, 85, 101, 137, 148, 200, 206, 235, 272, 280, 288, 289, 315, 328, 406, 425, 441, 444, 469, 475], "permittivity_that_each_adds": [0.03, 0.02, 0.01, 0.11, 0.27, 0.33, 0.11, 0.03, 0.12, 0.13, 0.0, 0.12, 0.17, 0.0, 0.09, 0.04, 0.09, 0.03, 0.26, 0.29, 0.29], "other_optical_frequencies_cm-1": [], "highest_polar_longitudinal_frequency_cm-1": 497}, "ground_state": {"method": "r²SCAN", "program": "dft", "energy_above_hull_meV_per_atom": 3, "magnetic_order": "none"}, "notes_on_the_results": {"notes": ["The k-mesh may be coarse for the vibrations. It wasn't refined further, since a small error in their forces would change the static permittivity by under 4%.", "Of the 2.53 that the ions add to the mean permittivity, 0.33 comes from the vibration at 148 cm⁻¹ (kinetic energy 43% Cd, 25% Si and 25% P), 0.29 from that at 475 cm⁻¹ (51% P and 49% Si) and 0.29 from that at 469 cm⁻¹ (52% Si and 47% P). The lowest vibration that adds 0.1 or more is at 101 cm⁻¹ (41% Cd, 24% Si, 21% As and 13% P), and adds 0.11. The polar vibrations' mean frequency, weighted by what each adds and taken over inverse squares, is 209 cm⁻¹. That leaves out those under 101 cm⁻¹, which together add only 0.05.", "The lowest optical vibration's kinetic energy is 77% Cd and 11% P, and the highest one's 51% P and 49% Si."]}, "run_times": {"this_property": ["r²SCAN DFPT Γ-point phonons, permittivity and Born charges with their ground state (8 atoms, 96 k-points, further k-points of its own for the field's response): 45 s on 16 vCPUs (AMD EPYC)."]}}